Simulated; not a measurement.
{"formula": "La2InAlO6", "space_group": "P2_1/c", "property": "band gap", "method": {"name": "HSE06, without phonons or spin–orbit coupling, but for the values that name the coupling", "program": "dft"}, "notes": ["Coordinates of k are in the reciprocal axes of the conventional cell."], "values": {"band_gap_eV": 5.73, "gap_type": "indirect", "valence_top_at": "zone-boundary point k = (0.5, 0, 0)", "conduction_bottom_at": "Γ", "least_direct_gap_eV": 5.96, "least_direct_gap_at": "Γ", "band_gap_with_spin_orbit_eV": 5.72}, "structure": {"cell": {"a": 5.592, "b": 5.634, "c": 9.676, "beta": 124.88}, "sites": [["La", "4e", 0.2594, 0.0341, 0.7505], ["In", "2a", 0, 0, 0], ["Al", "2d", 0.5, 0, 0.5], ["O", "4e", 0.1815, 0.0205, 0.2649], ["O", "4e", 0.2727, 0.7001, 0.0436], ["O", "4e", 0.3483, 0.2266, 0.0463]], "relaxed_in": "r²SCAN", "starting_structure": "a calculated one from the Alexandria database"}, "ground_state": {"method": "r²SCAN", "program": "dft", "energy_above_hull_meV_per_atom": 37, "band_gap_eV": 4.77, "magnetic_order": "none"}, "notes_on_the_results": {"notes": ["The gap with spin–orbit coupling is HSE06's, less the 0.01 eV that the coupling takes from the gap in r²SCAN on this structure."], "on_the_method": {"known_error": "In our tests on crystals other than halides to which it gave 4 to 6 eV, HSE06 missed 14 measured band gaps by 0.4 eV on average, nearly always too narrow, and 28 edges of absorption by as much, either way."}}, "run_times": {"this_property": ["HSE06 single point with band energies (20 atoms, 24 k-points, bands at 5 k-points): 28 s on 16 vCPUs (AMD EPYC).", "r²SCAN+SOC single point with band energies (20 atoms, 36 k-points, with a search for the band edges over many further k-points): 15 s on 16 vCPUs (AMD EPYC).", "Together these used 11 vCPU-minutes.", "Of these, the runs added for a study of the band edges with spin–orbit coupling (methods run: r²SCAN+SOC) used 4.0 vCPU-minutes.", "A calculation may also rest on runs that weren't added for it."]}}